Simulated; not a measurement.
{"material": "amorphous SiO₂/largely crystalline HfO₂ with an oxide layer of 75% Th and 25% Ge", "family": "dipole layers between amorphous silica and largely crystalline hafnia", "design": {"dopant": "Ge", "codopant": "Th", "share": 75}, "added_cations_1e14_per_cm2": {"Ge": 1.81, "Th": 5.44}, "method": "Learned potentials made this structure. NEP89 quenched the two films, and PET-MAD relaxed them, and then, with every mass set to 25 u, melted the middle of the stack at 5000 K, held it at 3200 K for 4.5 ps, cooled it to 1400 K in 9 ps and then to 100 K, and relaxed it. r²SCAN at 500 eV (PAW, Γ point, dipole correction) then relaxed it for up to 12 steps, towards 0.12 eV/Å. Atoms tagged 0 stayed where the potentials put them, and those tagged 2 moved as one body. The undoped stacks' and crystalline oxides' values were calculated beforehand in the DFT code, with the same PAW files. A threshold shift is the vacuum step of a blank, which is the same stack with a layer of HfO₂, less this stack's.", "check_against_measurements": "This method missed its check: for six elements, differences between mean shifts were 0.32 V off, where 0.25 was allowed and predicting no change gives 0.44. That supports a large change's direction, and not its size. The other quantities are unchecked. No measured shift was compared for Ge. No measured shift was compared for Th.", "limits": "There is no silicon channel, gate metal or fixed charge, and the layer was put at the interface by hand. The potentials have no explicit long-range electrostatics. PET-MAD's energies favour large dipoles more than r²SCAN's do, so it probably exaggerates differences between layers. The slab's free faces can set its gap. The melt's height is fixed by an assumed volume for each oxide, which the added thickness mostly repeats.", "note": "This is one small glass. Its step scatters from glass to glass by 0.6 to 1.2 V, depending on the layer, so only the mean of many is a prediction. A state's shares are as the DFT code divides it among the atoms, and another division would give other shares.", "zero_of_the_shifts": "The blank only adds HfO₂ to HfO₂, which should shift nothing, yet its vacuum step lies 0.26 ± 0.05 V from that of the stack with no layer, for an unknown cause. So the zero of these shifts is unsure by about that much, and those from the blank were mostly more negative than the measured ones.", "threshold_shift_of_all_cells_V": {"mean": -0.305, "standard_error": 0.062, "cells": 126, "mean_from_the_stack_with_no_layer": -0.036}, "r2SCAN": {"vacuum_step_hafnia_less_silica_eV": -0.664, "slab_gap_eV": 3.992, "highest_filled_state_shares": {"O": 0.96, "Si": 0.0, "Hf": 0.04, "Ge": 0.0, "Th": 0.0}, "lowest_empty_state_shares": {"O": 0.54, "Si": 0.03, "Hf": 0.16, "Ge": 0.12, "Th": 0.15}, "threshold_shift_V": -1.339, "largest_force_left_eV_per_angstrom": 0.087, "dopants": {"Ge": {"effective_coordination_number": 3.95, "oxygen_bond_angstrom": 1.762, "share_of_its_oxygens_on_Si": 0.14, "share_of_its_oxygens_on_Hf": 0.71}, "Th": {"effective_coordination_number": 6.07, "oxygen_bond_angstrom": 2.365, "share_of_its_oxygens_on_Si": 0.52, "share_of_its_oxygens_on_Hf": 0.52}}, "Si_O_Si_bridges": 40, "oxygens_on_one_Si": 16, "O_O_bonds": 0}, "structure_from_the_learned_potentials": {"cell_angstrom": [10.5, 10.5, 30.0], "elements": "O O Si O Si Si Si O O O O Si O O O O O O O Si O Si O Si O Si Si O O Si O Si O O O O O Si O O Si O Si Si O O Si O O O O Si Si O O O Si O Si O O O O O O O O Si O Si Si O Hf O O Hf O Hf O O Hf O Hf O O O O O Hf Hf O O Hf O O O O Hf O O Hf O O O O O O O Hf Hf O O O O Hf O Hf O Hf Hf O O Hf Hf Hf O O Hf O O Hf O Hf O O O O Hf O Hf O O O O Ge Th O O O O O O O O O O O O O O Th O Th Ge Th Th Th O", "tags": "011100011011011010010101011011011011110001000101111110110001100010011101221111111222212112211211212112111122122121222221122211212222211122112121111111111111111111111111", "positions_angstrom": [[1.367, 3.552, 9.055], [1.329, 4.931, 11.273], [6.772, 5.045, 9.572], [3.718, 5.674, 12.083], [2.68, 0.043, 7.26], [1.785, 3.06, 7.559], [7.221, 2.867, 5.944], [4.337, 0.773, 12.036], [9.301, 0.172, 10.6], [1.906, 1.447, 7.492], [6.986, 1.283, 10.83], [5.652, 0.508, 16.926], [5.672, 4.278, 8.647], [7.927, 9.771, 13.815], [7.156, 10.186, 16.768], [3.459, 10.0, 8.606], [4.992, 10.398, 15.566], [0.466, 3.497, 6.634], [2.461, 7.602, 8.585], [1.816, 9.974, 13.239], [6.526, 1.433, 5.542], [2.091, 5.673, 12.457], [8.234, 2.994, 7.296], [7.712, 10.393, 10.434], [9.153, 5.465, 6.566], [4.778, 6.805, 11.462], [5.378, 3.16, 13.616], [6.089, 9.77, 6.776], [7.206, 9.243, 11.524], [7.142, 2.795, 11.407], [8.081, 5.749, 8.884], [10.48, 9.557, 10.858], [3.791, 2.906, 13.53], [5.876, 3.805, 6.157], [0.772, 9.44, 14.334], [4.915, 10.228, 18.158], [5.931, 6.061, 10.566], [1.356, 3.425, 10.658], [10.291, 7.312, 7.879], [7.688, 7.738, 7.354], [4.943, 3.433, 7.467], [4.576, 7.014, 18.79], [8.811, 6.591, 7.687], [9.366, 3.856, 6.414], [3.839, 0.305, 6.112], [3.95, 7.993, 10.672], [5.399, 0.698, 6.509], [2.645, 2.6, 11.153], [10.227, 4.062, 13.735], [8.253, 2.901, 12.589], [7.531, 9.026, 19.022], [0.706, 4.511, 14.978], [9.862, 2.769, 12.804], [5.242, 8.067, 8.566], [0.058, 2.732, 11.345], [2.085, 1.08, 13.349], [3.756, 8.474, 9.138], [8.5, 3.417, 5.024], [6.584, 8.789, 7.944], [7.576, 3.858, 10.308], [6.124, 2.035, 17.048], [1.533, 9.385, 6.963], [3.312, 3.668, 7.257], [7.314, 9.8, 8.993], [5.793, 3.37, 12.047], [0.505, 9.265, 9.356], [5.182, 1.82, 7.699], [8.306, 8.634, 12.678], [8.044, 7.175, 13.282], [3.208, 1.835, 12.47], [1.046, 8.33, 8.142], [1.308, 9.888, 11.693], [8.472, 9.666, 23.442], [4.974, 0.601, 24.969], [7.976, 6.879, 16.765], [7.655, 3.406, 17.698], [1.78, 1.564, 21.092], [9.869, 6.468, 17.602], [5.68, 7.347, 15.399], [10.301, 2.955, 19.718], [10.186, 1.595, 21.002], [10.219, 5.534, 23.16], [1.467, 4.415, 23.446], [3.222, 0.278, 23.157], [3.22, 5.525, 23.151], [2.029, 0.64, 16.619], [10.222, 0.283, 23.149], [9.771, 0.108, 16.283], [5.531, 5.28, 19.683], [6.722, 7.001, 24.542], [1.47, 0.6, 24.97], [2.365, 7.976, 16.289], [10.331, 8.632, 20.763], [1.467, 3.042, 24.92], [3.743, 4.454, 18.9], [4.856, 4.285, 21.287], [4.966, 3.043, 24.924], [10.074, 4.832, 20.31], [3.219, 2.999, 22.964], [3.244, 9.25, 13.634], [6.468, 2.391, 21.046], [8.469, 5.854, 24.976], [8.617, 1.717, 17.852], [3.726, 2.934, 16.394], [5.051, 9.493, 21.195], [1.48, 4.46, 21.225], [10.22, 8.256, 22.963], [6.72, 8.255, 22.959], [6.758, 8.543, 20.864], [10.221, 7.004, 24.548], [4.971, 5.852, 24.965], [4.596, 1.73, 20.627], [10.222, 3.007, 22.962], [2.411, 2.189, 18.745], [3.222, 6.998, 24.538], [3.221, 8.251, 22.955], [10.222, 1.75, 24.544], [6.722, 0.282, 23.152], [6.722, 1.748, 24.547], [2.949, 3.171, 20.598], [8.54, 9.262, 21.418], [8.472, 0.6, 24.97], [1.471, 9.665, 23.441], [3.221, 1.748, 24.548], [0.996, 9.533, 16.269], [6.658, 3.583, 19.502], [8.47, 8.295, 24.915], [8.894, 10.263, 18.081], [4.97, 8.293, 24.913], [8.473, 3.042, 24.917], [4.97, 4.41, 23.445], [6.722, 5.53, 23.154], [8.471, 4.417, 23.447], [8.131, 1.413, 20.943], [6.721, 6.701, 20.286], [8.546, 4.387, 21.39], [1.473, 8.294, 24.914], [4.972, 9.664, 23.441], [1.511, 9.423, 21.382], [2.666, 6.99, 18.051], [1.473, 5.853, 24.971], [9.971, 1.483, 13.733], [6.716, 3.003, 22.966], [5.964, 4.91, 17.461], [4.299, 4.361, 17.164], [7.483, 5.76, 14.848], [10.167, 10.425, 19.696], [1.81, 7.159, 12.894], [10.163, 8.51, 17.567], [5.259, 7.565, 12.81], [5.642, 4.527, 14.44], [6.195, 1.799, 14.058], [9.671, 8.496, 11.799], [8.099, 3.67, 15.749], [3.493, 5.746, 16.48], [2.206, 8.714, 18.905], [2.022, 4.978, 14.031], [9.928, 6.908, 19.919], [8.955, 4.862, 18.44], [10.406, 5.72, 15.737], [5.436, 10.002, 13.394], [1.136, 5.82, 18.346], [8.285, 1.3, 15.104], [2.185, 2.314, 17.005], [3.54, 7.053, 14.498], [3.2, 10.378, 20.018], [6.14, 8.062, 17.419], [1.036, 3.328, 16.066]]}, "structure_after_r2SCAN": {"cell_angstrom": [10.5, 10.5, 30.0], "elements": "O O Si O Si Si Si O O O O Si O O O O O O O Si O Si O Si O Si Si O O Si O Si O O O O O Si O O Si O Si Si O O Si O O O O Si Si O O O Si O Si O O O O O O O O Si O Si Si O Hf O O Hf O Hf O O Hf O Hf O O O O O Hf Hf O O Hf O O O O Hf O O Hf O O O O O O O Hf Hf O O O O Hf O Hf O Hf Hf O O Hf Hf Hf O O Hf O O Hf O Hf O O O O Hf O Hf O O O O Ge Th O O O O O O O O O O O O O O Th O Th Ge Th Th Th O", "tags": "011100011011011010010101011011011011110001000101111110110001100010011101221111111222212112211211212112111122122121222221122211212222211122112121111111111111111111111111", "positions_angstrom": [[1.367, 3.552, 9.055], [1.375, 4.899, 11.327], [6.801, 5.003, 9.561], [3.822, 5.586, 12.018], [2.68, 0.043, 7.26], [1.785, 3.06, 7.559], [7.221, 2.867, 5.944], [4.345, 0.655, 11.871], [9.369, 0.084, 10.634], [1.906, 1.447, 7.492], [7.125, 1.221, 10.952], [5.958, 0.204, 16.894], [5.672, 4.278, 8.647], [7.982, 9.514, 13.809], [7.469, 9.895, 16.771], [3.459, 10.0, 8.606], [5.355, 10.192, 15.474], [0.466, 3.497, 6.634], [2.461, 7.602, 8.585], [1.936, 9.832, 13.199], [6.526, 1.433, 5.542], [2.229, 5.564, 12.504], [8.234, 2.994, 7.296], [7.787, 10.322, 10.451], [9.153, 5.465, 6.566], [4.83, 6.762, 11.433], [5.483, 3.002, 13.579], [6.089, 9.77, 6.776], [7.29, 9.11, 11.478], [7.247, 2.785, 11.414], [8.081, 5.749, 8.884], [10.539, 9.464, 10.885], [3.914, 2.67, 13.517], [5.876, 3.805, 6.157], [0.877, 9.291, 14.279], [5.178, 9.904, 18.088], [6.0, 6.041, 10.552], [1.392, 3.412, 10.661], [10.291, 7.312, 7.879], [7.688, 7.738, 7.354], [4.943, 3.433, 7.467], [4.793, 6.759, 18.76], [8.811, 6.591, 7.687], [9.366, 3.856, 6.414], [3.839, 0.305, 6.112], [3.984, 7.957, 10.664], [5.399, 0.698, 6.509], [2.696, 2.599, 11.142], [10.522, 3.691, 13.822], [8.365, 3.13, 12.561], [7.849, 8.904, 19.028], [1.022, 4.226, 14.999], [9.919, 2.63, 12.75], [5.242, 8.067, 8.566], [0.099, 2.67, 11.282], [2.107, 0.963, 13.243], [3.756, 8.474, 9.138], [8.5, 3.417, 5.024], [6.584, 8.789, 7.944], [7.596, 3.764, 10.21], [6.463, 1.726, 16.989], [1.533, 9.385, 6.963], [3.312, 3.668, 7.257], [7.314, 9.8, 8.993], [5.862, 3.319, 12.016], [0.505, 9.265, 9.356], [5.182, 1.82, 7.699], [8.361, 8.426, 12.639], [8.127, 6.934, 13.17], [3.256, 1.718, 12.384], [1.046, 8.33, 8.142], [1.425, 9.683, 11.658], [8.954, 9.398, 23.403], [5.456, 0.333, 24.931], [8.289, 6.568, 16.702], [7.988, 3.201, 17.669], [2.241, 1.297, 21.056], [10.165, 6.223, 17.571], [5.919, 7.029, 15.475], [10.778, 2.706, 19.675], [10.636, 1.361, 20.973], [10.701, 5.266, 23.122], [1.949, 4.147, 23.407], [3.704, 0.01, 23.119], [3.702, 5.257, 23.113], [2.358, 0.378, 16.504], [10.704, 0.015, 23.111], [10.054, 0.023, 16.294], [5.844, 5.027, 19.629], [7.203, 6.733, 24.504], [1.951, 0.332, 24.932], [2.622, 7.828, 16.345], [10.892, 8.398, 20.595], [1.949, 2.774, 24.882], [4.097, 4.16, 18.868], [5.299, 4.049, 21.263], [5.448, 2.775, 24.886], [10.534, 4.59, 20.239], [3.701, 2.731, 22.925], [3.374, 9.185, 13.66], [6.916, 2.157, 21.001], [8.95, 5.586, 24.938], [8.88, 1.521, 17.949], [4.082, 2.689, 16.343], [5.559, 9.223, 21.148], [1.943, 4.206, 21.184], [10.702, 7.989, 22.925], [7.202, 7.987, 22.921], [7.269, 8.263, 20.846], [10.703, 6.736, 24.51], [5.453, 5.584, 24.927], [5.044, 1.461, 20.6], [10.704, 2.739, 22.924], [2.862, 1.844, 18.704], [3.703, 6.73, 24.5], [3.703, 7.983, 22.916], [10.704, 1.482, 24.505], [7.204, 0.014, 23.114], [7.204, 1.48, 24.509], [3.382, 2.893, 20.55], [9.064, 8.975, 21.356], [8.954, 0.332, 24.931], [1.952, 9.397, 23.403], [3.703, 1.48, 24.51], [1.197, 9.35, 16.189], [7.02, 3.371, 19.463], [8.952, 8.027, 24.877], [9.221, 10.094, 18.111], [5.452, 8.025, 24.875], [8.955, 2.774, 24.879], [5.452, 4.142, 23.406], [7.204, 5.262, 23.115], [8.953, 4.149, 23.409], [8.575, 1.182, 20.897], [7.067, 6.545, 19.92], [9.014, 4.126, 21.338], [1.955, 8.026, 24.876], [5.454, 9.396, 23.403], [1.97, 9.247, 21.389], [2.898, 6.775, 18.074], [1.955, 5.585, 24.933], [9.809, 1.193, 13.422], [7.198, 2.735, 22.928], [6.254, 4.685, 17.405], [4.582, 4.151, 17.105], [7.67, 5.488, 14.8], [10.604, 10.216, 19.629], [1.987, 7.027, 13.038], [10.411, 8.297, 17.492], [5.338, 7.493, 12.788], [5.752, 4.336, 14.452], [6.373, 1.662, 13.917], [9.741, 8.359, 11.774], [8.323, 3.405, 15.688], [3.685, 5.499, 16.47], [2.287, 8.338, 19.123], [2.264, 4.771, 14.009], [10.255, 6.66, 19.869], [9.315, 4.591, 18.401], [10.742, 5.447, 15.75], [5.524, 9.942, 13.26], [1.433, 5.528, 18.35], [8.405, 1.03, 15.105], [2.566, 2.024, 16.981], [3.784, 6.894, 14.56], [3.644, 10.095, 20.056], [6.51, 7.741, 17.504], [1.408, 3.075, 16.092]]}, "run_times": ["melt and quench of 2 cells with the learned potential PET-MAD, 64 runs (168 atoms): 3,576 to 6,918 s each on 4 vCPUs (AMD EPYC, Intel Xeon).", "r²SCAN relaxation, 127 runs (168 atoms): 183 to 1,219 s each on 16 vCPUs (AMD EPYC, Intel Xeon).", "HSE06 single point, 4 runs (168 atoms): 518 to 1,259 s each on 16 vCPUs (AMD EPYC, Intel Xeon)."]}